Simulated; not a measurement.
{"formula": "BiPdTeO6", "space_group": "P-31c", "property": "band gap and magnetic moments under pressure", "method": {"name": "r²SCAN, from cells of slightly less and more volume with the shape and atoms relaxed, at 0 K", "program": "dft", "known_error": "In our tests of r²SCAN on nine mostly stiff crystals without moments, the gap's dE/d ln V was on average 1.0 eV from the measured one and its dE/dP 7 meV per GPa, though a soft crystal's error per GPa can be many times that, and those tests say nothing of a magnet's slopes."}, "notes": ["The slopes leave out spin–orbit coupling, which can change them.", "The remaining notes are on the crystal's structure and ground state.", "r²SCAN can choose the wrong magnetic order, or give one to a crystal that really has none."], "caution": "Some of these results are doubtful; see the notes after them.", "structure": {"cell": {"a": 5.308, "c": 9.894}, "sites": [["Bi", "2b", 0, 0, 0], ["Pd", "2c", "1/3", "2/3", 0.25], ["Te", "2d", "2/3", "1/3", 0.25], ["O", "12i", 0.0218, 0.3739, 0.6398]], "relaxed_in": "r²SCAN", "starting_structure": "a calculated one from the Alexandria database"}, "values": {"gap_slope_with_pressure_meV_per_GPa": 5.5, "gap_slope_with_log_volume_eV": -0.75, "least_direct_gap_slope_with_log_volume_eV": -0.68, "log_moment_slope_with_log_volume": -0.01, "hydrostatic_bulk_modulus_GPa": 137}, "ground_state": {"method": "r²SCAN", "program": "dft", "energy_above_hull_meV_per_atom": 7, "band_gap_eV": 0.43, "band_gap_with_spin_orbit_eV": 0.36, "magnetic_order": "antiferromagnetic"}, "notes_on_the_results": {"notes": ["With 2% less and more volume (steps of 0.02 in ln V), and the shape and atoms relaxed, in the same magnetic order, the pressure changes by +2.85 and −2.62 GPa, which is a bulk modulus of 137 GPa. Each 1% of volume changes a by 0.19% and c by 0.61%.", "The r²SCAN gap changes by +14 meV when squeezed and by −15 meV when stretched, so dE/d ln V is −0.75 eV and dE/dP is 5.5 meV per GPa.", "The least direct gap changes by +13 meV when squeezed and by −14 meV when stretched, so its dE/d ln V is −0.68 eV and its dE/dP is 4.9 meV per GPa.", "The integral of the spin density's size, which is 0.12 μB per atom, changes by 0.00% when squeezed and by −0.03% when stretched, so d ln m/d ln V is −0.01.", "Its elastic constants didn't settle whether the structure is mechanically stable, and these results are for it with its symmetry kept.", "A slope of under 1 eV in the volume is within the method's error, so even its sign is unsure.", "The remaining notes are on the crystal's structure and ground state.", "A distortion to a lower symmetry strains the crystal by up to 1.9% and shifts atoms by up to 0.06 Å, which is averaged out in the structure that is given.", "Without a U, the gap in r²SCAN of a compound with moments on an open d shell can be several times too narrow."]}, "run_times": {"this_property": ["r²SCAN relaxation in a fixed cell, 7 runs (18 atoms, 160 k-points, spin-polarised): from 57 s (3 steps) to 1.8 min (7 steps) on 16 vCPUs (AMD EPYC), summing to 10 min.", "r²SCAN single point with band energies, 3 runs (18 atoms, 160 k-points, bands at 60 k-points, spin-polarised): 30 to 33 s each on 16 vCPUs (AMD EPYC), summing to 95 s.", "Together these used 3.2 vCPU-hours."]}}